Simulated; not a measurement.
{"material": "amorphous Ge₃₄Si₂₃Se₄₃", "nominal_atomic_percent": {"Ge": 34.0, "Se": 43.0, "Si": 23.0}, "how_its_cells_were_made": "A learned potential (a NEP) cooled 6 melts of about 100 atoms (starting temperature 1200 K) at 0.7 K/ps, under 0.3 GPa, and another, PET-MAD, annealed them. VASP, in r²SCAN+rVV10 without spin, then relaxed each glass's atoms and volume at 0 K. The melts were cooled under a load, which was chosen to bring six trial glasses near their measured densities. So fast a quench leaves more disorder than a real glass has, and the composition may really crystallise or unmix.", "cell": "Number 2 of 6. One cell's values scatter about the glass's.", "atoms_in_the_cell": {"Ge": 34, "Se": 43, "Si": 23}, "structure": {"method": "A learned potential's quench, last relaxed in r²SCAN+rVV10 by our DFT code.", "cubic_cell_side_angstrom": 13.831, "positions_angstrom": {"Ge": [[13.57, 9.9, 8.39], [12.74, 10.62, 12.45], [13.57, 6.51, 9.56], [1.38, 8.16, 8.87], [7.18, 4.02, 7.63], [2.53, 12.98, 11.08], [1.59, 11.33, 7.77], [0.23, 7.25, 11.99], [8.75, 4.28, 5.41], [12.74, 1.28, 7.09], [11.17, 5.13, 5.77], [0.96, 6.34, 0.46], [13.51, 5.2, 2.35], [13.07, 3.66, 6.25], [3.01, 10.92, 9.85], [1.19, 3.3, 9.79], [0.59, 4.81, 7.94], [0.65, 3.72, 4.21], [1.24, 8.74, 1.25], [11.61, 6.29, 3.64], [13.08, 8.11, 4.47], [3.23, 2.11, 9.07], [10.93, 7.19, 7.14], [12.56, 11.36, 10.1], [2.38, 0.88, 0.71], [1.19, 10.46, 13.28], [5.48, 10.67, 9.78], [2.07, 9.07, 11.37], [13.8, 1.85, 11.39], [2.61, 12.46, 13.43], [0.97, 13.74, 7.97], [0.26, 13.46, 10.35], [8.29, 12.6, 12.1], [9.4, 7.28, 2.85]], "Se": [[12.04, 8.37, 12.73], [1.68, 13.83, 2.79], [6.29, 13.55, 5.89], [9.15, 9.63, 10.35], [9.93, 0.17, 6.83], [7.47, 10.46, 4.32], [13.41, 0.0, 5.18], [7.43, 1.97, 8.83], [3.26, 9.31, 2.35], [10.8, 3.13, 9.68], [10.41, 1.35, 13.04], [6.41, 8.85, 1.33], [1.33, 7.03, 4.86], [2.59, 10.39, 5.8], [2.42, 4.98, 11.05], [3.9, 1.12, 11.12], [4.03, 8.09, 12.46], [8.42, 2.24, 4.1], [9.64, 9.7, 0.57], [7.95, 5.38, 9.46], [11.98, 1.71, 2.27], [8.64, 7.84, 6.86], [6.16, 12.9, 9.29], [6.03, 9.89, 7.57], [7.81, 5.63, 3.74], [4.46, 1.96, 1.26], [11.08, 11.72, 3.82], [11.86, 4.57, 13.09], [8.26, 6.88, 12.62], [3.17, 0.57, 7.34], [4.51, 4.07, 8.34], [8.35, 3.73, 0.59], [6.91, 0.67, 12.6], [2.92, 3.7, 5.01], [9.63, 13.47, 10.37], [11.24, 6.95, 9.48], [4.16, 6.94, 6.75], [11.92, 12.28, 0.15], [13.3, 9.57, 2.6], [5.68, 4.17, 12.0], [4.86, 11.68, 13.72], [5.27, 5.65, 1.3], [8.45, 13.19, 1.68]], "Si": [[6.91, 5.28, 13.59], [11.64, 2.73, 11.73], [7.72, 9.01, 13.34], [0.9, 2.49, 13.51], [9.44, 11.77, 7.26], [4.45, 9.49, 0.41], [9.11, 8.84, 4.8], [7.03, 11.94, 7.39], [4.37, 3.92, 0.08], [8.39, 0.22, 5.14], [8.43, 2.4, 12.55], [12.94, 3.36, 0.95], [12.27, 9.13, 6.5], [8.88, 12.24, 3.69], [2.19, 4.45, 13.26], [2.29, 8.25, 6.56], [10.2, 11.5, 9.46], [10.56, 10.44, 5.66], [8.57, 3.3, 10.28], [0.1, 1.47, 3.51], [2.89, 4.99, 6.91], [9.64, 11.94, 0.16], [7.29, 10.47, 11.47]]}}, "density": {"method": "The volume that VASP's r²SCAN+rVV10 gave after the learned potential's quench.", "known_error": "It was about 4% under the measured density in 32 chalcogenide glasses and films.", "g_per_cm3": 4.09}, "thermal_conductivity": {"method": "Calculated by the harmonic theory of Allen and Feldman, in r²SCAN+rVV10 without spin, by our plane-wave PAW DFT code. That relaxed the cell's atoms again at its volume, to 0.003 eV/Å, and found its force constants by perturbation theory, at 300 eV and Γ. They were interpolated to 4×4×4 wavevectors. The long-ranged forces of the Born charges are left out in this cell, where the filled and empty levels at that k-point, which may be a defect's, lie within 0.5 eV, and the levels there are smeared by 0.05 eV. A mode's diffusivity sums its couplings to the others by the heat flux, and we gave that sum's delta function a Gaussian's standard deviation of 0.54 meV, which is four spacings of the lower half of the modes. The modes have Bose–Einstein statistics, and the structure is frozen at every temperature. Anharmonicity, the long free paths of sound waves, any electrons' heat and a film's interfaces are left out.", "known_error": "It usually reads low, and it failed its check on changes. For about 35 chalcogenide glasses and films at room temperature, it gave a median of about 0.75 of the measured value, and 0.6 to 1.15 for eight in ten. Most bulk selenides read about 0.7, as did Ge₂Sb₂Te₅, the best-measured film, while one laboratory's films and two Te-rich glasses mostly read high. It followed the changes among bulk Ge–Ga–Se glasses, but among like tellurides it did worse than assuming none. Other temperatures are unchecked, and many such glasses soften or crystallise below 600 K.", "at_300_k_w_per_m_k": 0.209, "along_x_y_and_z_at_300_k_w_per_m_k": [0.193, 0.23, 0.203], "by_temperature_w_per_m_k": {"100 K": 0.178, "150 K": 0.195, "200 K": 0.202, "250 K": 0.206, "300 K": 0.209, "400 K": 0.211, "500 K": 0.212, "600 K": 0.213}}, "run_times": ["r²SCAN+rVV10 relaxation, perturbation theory and Allen–Feldman sums in our DFT code (100 atoms): 685 s on 16 vCPUs (AMD EPYC)."]}